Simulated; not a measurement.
{"formula": "Rb2CuCl2F2", "space_group": "I4/mmm", "property": "magnetic ground state among collinear orders", "method": {"name": "r²SCAN+U (U = 3 eV on Cu)", "program": "dft", "known_error": "It can choose the wrong order, or give one to a crystal that really has none, and on three antiferromagnets of divalent Cu in our tests, r²SCAN with a U made the strongest coupling 1.3 to 1.9 times the measured one. Its competing phases and elements may have used any of our builds. Put on one zero, their energies agreed within 0.13 meV per atom in nine of ten, but about one magnetic run in fifty ended in another state."}, "notes": ["The moments are spins alone, and a site's is that within a sphere whose radius is about 0.4 of its atom's shortest bond.", "In our tests on five chlorides and bromides, the gap in r²SCAN with a U was up to 1.5 eV too narrow. We have tested no fluoride, whose gap may be several eV too narrow."], "caution": "Some of these results are doubtful; see the notes after them.", "values": {"magnetic_order": "antiferromagnetic", "kind_of_order_is_decided_in_this_method": true, "net_moment_μB_per_formula_unit": 0.0, "site_moments_μB": {"Cu": [0.71, -0.71], "Cl": [0.06, -0.06]}, "list_of_orders": [{"order": "the ground state's order (spins opposed in all of the Cu–Cu pairs at 4.49 Å and half at 8.14 Å)", "energy_meV_per_magnetic_atom": -11.0}, {"order": "spins opposed in half of the Cu–Cu pairs at 4.49 Å and half at 8.14 Å", "energy_meV_per_magnetic_atom": -7.1}, {"order": "spins opposed in none of the Cu–Cu pairs at 4.49 Å and all at 8.14 Å", "energy_meV_per_magnetic_atom": -0.1}, {"order": "parallel spins", "energy_meV_per_magnetic_atom": 0}]}, "structure": {"cell": {"a": 4.486, "c": 14.989}, "sites": [["Rb", "4e", 0, 0, 0.3788], ["Cu", "2a", 0, 0, 0], ["Cl", "4e", 0, 0, 0.1511], ["F", "4c", 0, 0.5, 0]], "relaxed_in": "r²SCAN+U (U = 3 eV on Cu)", "starting_structure": "a calculated one from the Alexandria database"}, "ground_state": {"method": "r²SCAN+U", "program": "dft", "energy_above_hull_meV_per_atom": 54}, "notes_on_the_results": {"notes": ["By their coarse meshes of k-points, the list's energies can be several meV off.", "Spins are opposed in all of the Cu–Cu pairs at 4.49 Å and in none at 6.34 Å. The spins form alternating (110) layers, 3.2 Å apart. The pairs that F bridges at over 140° are Cu–F–Cu at 4.49 Å (180°), all opposed.", "This is the lowest state found from five collinear starts. The list's distances and energies, per Cu, are from rougher runs with fewer k-points, on the structure relaxed from parallel spins. With the full k-points, and relaxed only where that promised a gain, this state lies 11.0 meV per Cu below parallel spins. Relaxing this order promised next to no gain, so its structure is the one to which the parallel start relaxed. The list leaves out the state without moments, which lies at +509.", "The electrons with a U may settle in several states, and this is the lowest that a search found in this cell."]}}